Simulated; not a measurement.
{"formula": "Ba2Pt3", "space_group": "Cmce", "property": "relaxed structure and formation energy", "method": {"name": "r²SCAN", "program": "our DFT code", "known_error": "On alloys and other crystals with few anions or none in our tests, it missed measured formation enthalpies by 0.05 eV per atom and volumes by 1.5% on average. Its competing phases and elements may have used any of our builds. Put on one zero, their energies agreed within 0.13 meV per atom in nine of ten, but about one magnetic run in fifty ended in another state."}, "notes": ["A learned potential took the relaxation's first steps, and DFT finished it. No distortion of lower symmetry was looked for, except any that an order of spins or orbitals brings, so the crystal may be unstable against one.", "The values with spin–orbit coupling rest on a further run, with no atom moved. All the others leave it out. In our tests on six compounds, our DFT code and VASP differed by 0.01 eV per atom on average in the coupling's effect on the formation energy.", "The hull is built from a list of measured and predicted phases of these elements, in the same method. Most of those were relaxed by a learned potential and then loosely by DFT, which in a few left the potential's cell as it was.", "In our tests the cohesive energies of 22 transition metals missed by 0.4 eV per atom on average, and a compound carries its elements' errors in proportion.", "The states at the Fermi level are averaged over about 0.1 eV.", "A label such as Pt1 counts that element's sites, in the structure's order.", "The formation energy is relative to bcc Ba and fcc Pt.", "Our list of phases has no other structure of this formula, so none was compared."], "values": {"formation_energy_eV_per_atom": -0.903, "energy_above_hull_meV_per_atom": 0, "cohesive_energy_eV_per_atom": 5.13, "band_gap_eV": 0.0, "states_at_fermi_level_per_eV_per_atom": 0.26, "unenhanced_sommerfeld_coefficient_mJ_per_K2_per_mol_of_atoms": 0.62, "density_g_per_cm3": 11.31, "volume_Å3_per_atom": 25.24, "magnetic_order": "none", "formation_energy_with_spin_orbit_eV_per_atom": -0.858, "band_gap_with_spin_orbit_eV": 0.0, "states_at_fermi_level_with_spin_orbit_per_eV_per_atom": 0.26, "dimensions_of_bonding": 3, "is_polar": false, "nearest_neighbours_Å": {"Pt–Pt": 2.71, "Ba–Pt": 3.23}, "neighbours": {"Ba": "10 Pt at 3.23 to 3.88 Å and 5 Ba (1 at 3.66, 2 at 3.76 and 2 at 3.89 Å)", "Pt1": "4 Pt at 2.71 Å and 8 Ba (4 at 3.32, 2 at 3.74 and 2 at 3.88 Å) [icosahedron]", "Pt2": "4 Pt (2 at 2.71 and 2 at 2.77 Å) and 6 Ba (2 at 3.23, 2 at 3.31 and 2 at 3.36 Å)"}, "lowest_mixture_of_other_formulas": [{"formula": "BaPt2", "space_group": "Fd-3m", "share_of_atoms": 0.6, "formation_energy_eV_per_atom": -0.863, "structure_is_from": "the Materials Project"}, {"formula": "BaPt", "space_group": "P6_3/mmc", "share_of_atoms": 0.4, "formation_energy_eV_per_atom": -0.893, "structure_is_from": "the Materials Project"}], "energy_above_that_mixture_meV_per_atom": -28}, "structure": {"cell": {"a": 5.546, "b": 10.624, "c": 8.568}, "sites": [["Ba", "8f", 0, 0.1559, 0.4092], ["Pt", "4a", 0, 0, 0], ["Pt", "8e", 0.25, 0.4132, 0.25]], "relaxed_in": "r²SCAN", "before_relaxation": {"source": "a calculated one from the Open Quantum Materials Database", "space_group": "Cmce", "cell": {"a": 5.598, "b": 10.734, "c": 8.58}, "sites": [["Ba", "8f", 0, 0.156, 0.4084], ["Pt", "4a", 0, 0, 0], ["Pt", "8e", 0.25, 0.4127, 0.25]]}}, "notes_on_the_results": {"notes": ["The relaxed crystal is itself among the listed phases, one from OQMD.", "No lower state came from starting with parallel spins.", "Its electrons could fill whole bands, but these overlap the next by at least 0.74 eV."]}, "run_times": {"relaxation_and_ground_state": ["The learned potential PET-MAD, first guess at the structure, which DFT may not use (10 atoms): 14 s on 4 vCPUs (AMD EPYC).", "Our DFT code, r²SCAN single point, 5 runs (10 atoms): from 12 s (48 k-points, spin-polarised) to 28 s (400 k-points) on 4 vCPUs (AMD EPYC), summing to 95 s.", "Our DFT code, r²SCAN relaxation, 2 runs (10 atoms): 12 s (180 k-points, 5 steps) and 13 s (400 k-points, 4 steps) on 16 vCPUs (AMD EPYC).", "Our DFT code, r²SCAN single point with band energies (10 atoms, 192 k-points, bands at 188 k-points): 17 s on 16 vCPUs (AMD EPYC).", "Our DFT code, r²SCAN single point with density of states (10 atoms, 108 k-points, 864-point k-mesh for the density of states): 10 s on 16 vCPUs (AMD EPYC).", "Our DFT code, r²SCAN+SOC single point with density of states (10 atoms, 108 k-points, 864-point k-mesh for the density of states): 45 s on 16 vCPUs (AMD EPYC).", "Together these used 33 vCPU-minutes."]}}